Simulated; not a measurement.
{"formula": "AlVO4", "space_group": "C2/m", "property": "point defect", "of": {"defect": "Al on V's site"}, "method": {"name": "HSE06 supercell at one k-point, with the atoms held where r²SCAN left them after a search in PBEsol, and corrected for its size", "program": "VASP 6.6.1, with our DFT code for the band gap and the permittivities, and pydefect 0.10.1 for the correction"}, "notes": ["Charges from +2 to −2 were calculated, in a supercell of 96 atoms whose images lie 9.6 Å apart. There, at one mean-value k-point, away from Γ, VASP relaxed 19 defect structures with PBEsol, and then, with r²SCAN, the best at each charge that the defect held. A relaxation stops, often at its first step in the second functional, once it is predicted to gain under 4 meV more in the first or 8 meV in the second, and that gain is counted. One that runs out of steps may have up to 50 meV left. The size correction (after Kumagai and Oba) uses a static permittivity of 11 to 32 by axis.", "Only the nearest neighbours are listed, so longer bonds may be left out.", "In such a compound of V, HSE06's gap may be too wide as well as too narrow, and the levels' depths err with it.", "The remaining notes are on the crystal's structure and ground state.", "In our tests on thirteen oxides of pentavalent V, the gap in r²SCAN was from 13% narrower than the measured one to 30% wider, and more often wider."], "caution": "Some of these results are doubtful; see the notes after them.", "values": {"host_band_gap_eV": 3.87, "stable_charges": [1, -1, -2], "transition_levels": [{"charges": "+1/-1", "above_valence_band_eV": 1.65, "below_conduction_band_eV": 2.22}, {"charges": "-1/-2", "above_valence_band_eV": 2.39, "below_conduction_band_eV": 1.49}]}, "structure": {"cell": {"a": 11.665, "b": 3.601, "c": 6.372, "beta": 107.87}, "sites": [["Al", "4i", 0.2053, 0, 0.3179], ["V", "4i", 0.1012, 0, 0.7386], ["O", "4i", 0.0515, 0, 0.3465], ["O", "4i", 0.1405, 0, 0.0088], ["O", "4i", 0.2616, 0, 0.6476], ["O", "4i", 0.3667, 0, 0.3027]], "relaxed_in": "r²SCAN", "starting_structure": "a calculated one from the Alexandria database"}, "ground_state": {"method": "r²SCAN", "program": "our DFT code", "energy_above_hull_meV_per_atom": 11, "magnetic_order": "none"}, "notes_on_the_results": {"notes": ["VASP then ran HSE06 on five of the defect's structures and on the perfect cell, with the atoms held. Those are the states that were stable in r²SCAN or might become so, and the hybrid hasn't tested any other charge. The valence-band top is the perfect cell's highest level, moved by r²SCAN's step from its k-point to the true top, and the gap of 3.9 eV is HSE06's by our DFT code.", "As the Fermi level rises through the gap, the defect's charge goes from +1 to −1, then −2. (+1/−1) lies 1.65 eV above the valence-band top and 2.22 eV below the conduction-band bottom. It takes more than one electron at once (negative U), and there the charge 0 lies 0.35 eV higher. (−1/−2) lies 2.39 eV above the valence-band top and 1.49 eV below the conduction-band bottom.", "Counting from the valence-band top, the study from r²SCAN's energies, in the same gap, has (+2/+1) at 0.11 eV; (+1/−1) at 1.43 eV; (−1/−2) at 2.34 eV.", "At a charge of −2, it has 4 O at 1.69 to 1.91 Å, where V had 4 O at 1.64 to 1.87 Å. At a charge of −1, with one unpaired electron and 83% of the atoms' spin on one O, it has 6 O at 1.77 to 2.09 Å, where V had 5 O at 1.64 to 2.12 Å. At a charge of +1, with one unpaired electron and 94% of the atoms' spin on two O, it has 6 O at 1.82 to 1.94 Å, where V had 4 O at 1.64 to 1.87 Å, and lies 0.5 Å off the site, and one O atom has moved 1.2 Å off its site, and two O have formed a bond of 1.36 Å.", "At a charge of −2, HSE06 leaves a force of 1.2 eV/Å, net of any in the perfect cell, on an atom, so that state might gain up to some tenths of an eV by relaxing.", "The remaining notes are on the crystal's structure and ground state.", "The crystal lies 11 meV per atom above another structure of this formula, one from the Materials Project in space group P-1."], "on_the_method": {"known_error": "This sort of defect wasn't checked systematically, but donors' levels deeper than 0.1 eV were 0.3 eV from measured ones on average, and anion vacancies' 0.5 eV."}}, "run_times": {"this_property": ["Our DFT code, r²SCAN single point (12 atoms, 80 k-points): 7 s on 4 vCPUs (Intel Xeon).", "Our DFT code, HSE06 single point with band energies (12 atoms, 80 k-points, bands at 8 k-points): 76 s on 16 vCPUs (Intel Xeon).", "Our DFT code, r²SCAN single point with band energies (12 atoms, 196 k-points, bands at 4 k-points): 13 s on 4 vCPUs (Intel Xeon).", "Our DFT code, r²SCAN DFPT Γ-point phonons, permittivity and Born charges with their ground state (12 atoms, 120 k-points, further k-points of its own for the field's response): 20 s on 16 vCPUs (AMD EPYC).", "pydefect, finite-size charge corrections, 22 runs: 2 to 4 s each on 4 vCPUs, summing to 58 s.", "Its runs, timed or not, include those on the perfect crystal, and the semilocal search for the defect's structures."]}}